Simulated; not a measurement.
{"series": "As_S in monolayer MoS₂", "what_changes": "the biaxial strain", "about": "These values are gathered from the members' own records, and the series may have further members that aren't given here. A pair of members is compared in the methods that have both. The methods disagree on it if two put it in opposite orders, each by more than any stated margin, and it's otherwise too close to tell if one is within that margin. Signs are counted likewise. A percentage is null where the mean size is within the margin. Agreement between methods doesn't show that they're right.", "quantities": [{"quantity": "the neutral defect's formation energy, with every element from its own phase, in eV", "methods_and_checks": ["Plane-wave DFT, of single defects or pairs in free-standing monolayers, in cells of 72 to 252 sites at Γ, with no spin–orbit coupling. Each charge's lowest shape and spin was searched for, and charged cells are corrected to a lone defect. HSE06, r²SCAN+rVV10 and rev-vdW-DF2 are relaxed on their own lattices. The screened hybrid, whose exact exchange follows the sheet's screening, is a single point on HSE06's structure. X_Y is X on a site of Y, v a vacancy, ad an adatom and i an interstitial. The levels missed their lab check, by about 15% of the gap against 12 that were measured on substrates, and ordered those no better than chance. HSE06's type of doping was right in 24 of 26 cases. No formation energy was checked against a measurement."], "members": [{"member": "-2%", "HSE06": 2.23, "r²SCAN+rVV10": 2.26, "rev-vdW-DF2": 2.16}, {"member": "0%", "HSE06": 2.24, "r²SCAN+rVV10": 2.25, "rev-vdW-DF2": 2.16}, {"member": "+2%", "HSE06": 2.13, "r²SCAN+rVV10": 2.03, "rev-vdW-DF2": 2.01}, {"member": "+4%", "note": "In r²SCAN+rVV10 and rev-vdW-DF2 a carrier spreads over the cell, unlike in HSE06.", "HSE06": 1.87, "r²SCAN+rVV10": 1.77, "rev-vdW-DF2": 1.76}], "agreement": {"margin": 0.1, "all methods": {"on_each_member's_sign": {"agree": 4, "disagree": 0}, "on_each_pair's_order": {"agree": 4, "disagree": 0, "too_close_to_tell": 2}}, "r²SCAN+rVV10 against HSE06": {"on_each_member's_sign": {"agree": 4, "disagree": 0}, "on_each_pair's_order": {"agree": 4, "disagree": 0, "too_close_to_tell": 2}, "mean_difference": -0.04, "mean_absolute_difference_as_percent_of_the_mean_size": 2.8, "mean_absolute_difference_in_changes_between_members_as_percent_of_their_mean_size": 41.3}, "rev-vdW-DF2 against HSE06": {"on_each_member's_sign": {"agree": 4, "disagree": 0}, "on_each_pair's_order": {"agree": 4, "disagree": 0, "too_close_to_tell": 2}, "mean_difference": -0.095, "mean_absolute_difference_as_percent_of_the_mean_size": 4.5, "mean_absolute_difference_in_changes_between_members_as_percent_of_their_mean_size": 14.9}}}, {"quantity": "the (+1/0) level, in eV above the middle of each method's own gap", "methods_and_checks": ["Plane-wave DFT, of single defects or pairs in free-standing monolayers, in cells of 72 to 252 sites at Γ, with no spin–orbit coupling. Each charge's lowest shape and spin was searched for, and charged cells are corrected to a lone defect. HSE06, r²SCAN+rVV10 and rev-vdW-DF2 are relaxed on their own lattices. The screened hybrid, whose exact exchange follows the sheet's screening, is a single point on HSE06's structure. X_Y is X on a site of Y, v a vacancy, ad an adatom and i an interstitial. The levels missed their lab check, by about 15% of the gap against 12 that were measured on substrates, and ordered those no better than chance. HSE06's type of doping was right in 24 of 26 cases. No formation energy was checked against a measurement."], "members": [{"member": "-2%", "note": "HSE06's gap is 2.50 eV.", "HSE06": -1.42, "screened hybrid": -1.36, "r²SCAN+rVV10": -1.28, "rev-vdW-DF2": -1.17}, {"member": "0%", "note": "HSE06's gap is 2.22 eV.", "HSE06": -1.31, "screened hybrid": -1.26, "rev-vdW-DF2": -1.13}, {"member": "+2%", "note": "HSE06's gap is 1.75 eV. The defect overlaps its images, so this value depends on the cell's size. At the charge +1 the carrier is lower when spread over the cell in HSE06, where a higher state that holds it is counted.", "HSE06": -1.19}, {"member": "+4%", "note": "No such level was found in or near the gap."}], "agreement": {"margin": 0.1, "all methods": {"on_each_member's_sign": {"agree": 2, "disagree": 0}, "on_each_pair's_order": {"agree": 0, "disagree": 0, "too_close_to_tell": 1}}, "screened hybrid against HSE06": {"on_each_member's_sign": {"agree": 2, "disagree": 0}, "on_each_pair's_order": {"agree": 0, "disagree": 0, "too_close_to_tell": 1}, "mean_difference": 0.055, "mean_absolute_difference_as_percent_of_the_mean_size": 4.0, "mean_absolute_difference_in_changes_between_members_as_percent_of_their_mean_size": 9.1}, "rev-vdW-DF2 against HSE06": {"on_each_member's_sign": {"agree": 2, "disagree": 0}, "on_each_pair's_order": {"agree": 0, "disagree": 0, "too_close_to_tell": 1}, "mean_difference": 0.215, "mean_absolute_difference_as_percent_of_the_mean_size": 15.8, "mean_absolute_difference_in_changes_between_members_as_percent_of_their_mean_size": 63.6}}}, {"quantity": "the (0/-1) level, in eV above the middle of each method's own gap", "methods_and_checks": ["Plane-wave DFT, of single defects or pairs in free-standing monolayers, in cells of 72 to 252 sites at Γ, with no spin–orbit coupling. Each charge's lowest shape and spin was searched for, and charged cells are corrected to a lone defect. HSE06, r²SCAN+rVV10 and rev-vdW-DF2 are relaxed on their own lattices. The screened hybrid, whose exact exchange follows the sheet's screening, is a single point on HSE06's structure. X_Y is X on a site of Y, v a vacancy, ad an adatom and i an interstitial. The levels missed their lab check, by about 15% of the gap against 12 that were measured on substrates, and ordered those no better than chance. HSE06's type of doping was right in 24 of 26 cases. No formation energy was checked against a measurement."], "members": [{"member": "-2%", "note": "HSE06's gap is 2.50 eV.", "HSE06": -0.51, "screened hybrid": -0.45, "r²SCAN+rVV10": -0.43, "rev-vdW-DF2": -0.34}, {"member": "0%", "note": "HSE06's gap is 2.22 eV.", "HSE06": -0.44, "screened hybrid": -0.4, "r²SCAN+rVV10": -0.38, "rev-vdW-DF2": -0.34}, {"member": "+2%", "note": "HSE06's gap is 1.75 eV.", "HSE06": -0.36, "screened hybrid": -0.34, "r²SCAN+rVV10": -0.22, "rev-vdW-DF2": -0.24}, {"member": "+4%", "note": "HSE06's gap is 1.29 eV. In r²SCAN+rVV10, rev-vdW-DF2 and r²SCAN+rVV10 with spin–orbit coupling a carrier spreads over the cell, unlike in HSE06.", "HSE06": -0.17, "screened hybrid": -0.14, "r²SCAN+rVV10": -0.03, "rev-vdW-DF2": -0.05}], "agreement": {"margin": 0.1, "all methods": {"on_each_member's_sign": {"agree": 3, "disagree": 0, "too_close_to_tell": 1}, "on_each_pair's_order": {"agree": 3, "disagree": 0, "too_close_to_tell": 3}}, "screened hybrid against HSE06": {"on_each_member's_sign": {"agree": 4, "disagree": 0}, "on_each_pair's_order": {"agree": 4, "disagree": 0, "too_close_to_tell": 2}, "mean_difference": 0.0375, "mean_absolute_difference_as_percent_of_the_mean_size": 10.1, "mean_absolute_difference_in_changes_between_members_as_percent_of_their_mean_size": 11.8}, "r²SCAN+rVV10 against HSE06": {"on_each_member's_sign": {"agree": 3, "disagree": 0, "too_close_to_tell": 1}, "on_each_pair's_order": {"agree": 4, "disagree": 0, "too_close_to_tell": 2}, "mean_difference": 0.105, "mean_absolute_difference_as_percent_of_the_mean_size": 28.4, "mean_absolute_difference_in_changes_between_members_as_percent_of_their_mean_size": 27.3}, "rev-vdW-DF2 against HSE06": {"on_each_member's_sign": {"agree": 3, "disagree": 0, "too_close_to_tell": 1}, "on_each_pair's_order": {"agree": 3, "disagree": 0, "too_close_to_tell": 3}, "mean_difference": 0.128, "mean_absolute_difference_as_percent_of_the_mean_size": 34.5, "mean_absolute_difference_in_changes_between_members_as_percent_of_their_mean_size": 19.1}}}]}